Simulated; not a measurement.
{"formula": "Ga2Sn2Bi", "space_group": "P4/mbm", "property": "orbital make-up of the electronic states", "method": {"name": "r²SCAN+rVV10, with Löwdin's projections of the states", "program": "our DFT code", "known_error": "In our tests on 61 crystals, our DFT code and VASP agreed within 0.05 eV on a centre and 1 point on a share nine times in ten, but another choice of orbitals often changes a share by 10 to 60% of itself, and typically moves a centre by 0.1 eV, or by 0.3 for an early metal's d and 0.7 for a metal's p."}, "notes": ["Our DFT code projects the states on free atoms' orbitals, made orthogonal by Löwdin's method, and our own script averages over energy, so counts and shares are approximate.", "A shell's centre is the mean energy of the middle 80% of its filled states, over all its element's atoms, and its marks are the means around their 10% and 90% points. Its count includes its share of the bonds, so a formally empty shell has one too.", "Energies are from the Fermi level, and states are counted down to −17 eV. A shell may have gaps between its marks, so its centre is a mean and needn't be a level. Weight in a distant band can pull a mark far out, and the centre too.", "Densities of states are of both spins, and are converged to about 5%, except beside narrow peaks and in dips. Those at the Fermi level are averaged over about 0.1 eV, so beside a steep edge they take in its tail.", "The rest of the states lies in shells that aren't named, such as most elements' outer s, or in no orbital, as between the atoms.", "These states are calculated without spin–orbit coupling, which would split Bi 6p and Sn 5p."], "values": {"filled_shells": {"Ga 4s": {"electrons_per_atom": 1.5, "centre_eV": -5.08, "lower_mark_eV": -9.2, "upper_mark_eV": -1.2}, "Ga 4p": {"electrons_per_atom": 1.7, "centre_eV": -4.2, "lower_mark_eV": null, "upper_mark_eV": -0.6}, "Sn 5s": {"electrons_per_atom": 1.5, "centre_eV": -6.72, "lower_mark_eV": -10.2, "upper_mark_eV": -1.9}, "Sn 5p": {"electrons_per_atom": 2.4, "centre_eV": -3.52, "lower_mark_eV": null, "upper_mark_eV": -0.6}, "Bi 6s": {"electrons_per_atom": 1.9, "centre_eV": -10.73, "lower_mark_eV": -12.4, "upper_mark_eV": -5.2}, "Bi 6p": {"electrons_per_atom": 3.0, "centre_eV": -2.63, "lower_mark_eV": -7.0, "upper_mark_eV": -0.5}}, "states_at_the_fermi_level_per_eV_per_atom": 0.43, "mean_states_per_eV_per_atom_in_ranges_from_the_fermi_level": {"−1.5 to 0 eV": 0.48, "−0.3 to 0 eV": 0.47, "0 to 0.3 eV": 0.37, "0 to 1.5 eV": 0.45}, "shares_at_the_fermi_level_percent": {"Sn 5p": 31, "Ga 4p": 24, "Bi 6p": 22, "Ga 4s": 10, "Sn 5s": 8, "Bi 6s": 2, "the rest": 3}, "states_at_the_fermi_level_per_eV_per_atom_of_its_element": {"Ga 4s": 0.11, "Ga 4p": 0.26, "Sn 5s": 0.085, "Sn 5p": 0.34, "Bi 6s": 0.039, "Bi 6p": 0.49}}, "structure": {"cell": {"a": 8.646, "c": 3.286}, "sites": [["Ga", "4g", 0.1353, 0.6353, 0], ["Sn", "4h", 0.3413, 0.8413, 0.5], ["Bi", "2b", 0, 0, 0.5]], "relaxed_in": "r²SCAN+rVV10", "starting_structure": "a calculated one from the Alexandria database"}, "ground_state": {"method": "r²SCAN+rVV10", "program": "our DFT code", "energy_above_hull_meV_per_atom": 160, "magnetic_order": "none"}, "notes_on_the_results": {"notes": ["Part of Ga 4p lies far down, among the s bands, which pull its lower mark down to −9.8 eV, so that isn't given as a value.", "Part of Sn 5p lies far down, among the s bands, which pull its lower mark down to −8.7 eV, so that isn't given as a value.", "Within 1.5 eV of the Fermi level the density of states, per eV and atom and averaged over about 0.1 eV, is highest (0.53) at +1.00 eV. Within 1.5 eV of the Fermi level it is lowest (0.35) at +0.25 eV."]}, "run_times": {"this_property": ["Our DFT code, r²SCAN+rVV10 single point with density of states (10 atoms, 176 k-points, 1,280-point k-mesh for the density of states): 25 s on 16 vCPUs (AMD EPYC)."]}}